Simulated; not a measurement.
{"material": "amorphous Mg₀.₉Ta₀.₁O₀.₇N₀.₃ on InGaAs₂", "family": "amorphous insulators on silicon, germanium and other cubic channels", "design": {"channel": "InGaAs2", "host": "Mg", "guest": "Ta", "share": 0.1, "nitrogen": 0.3}, "what": "one cell of amorphous Mg₀.₉Ta₀.₁O₀.₇N₀.₃", "formula": "Mg63Ta7N21O49", "method": "Quenched from the melt with the learned potential PET-MAD, which also gave the vibrations, and relaxed with its cell in r²SCAN (our DFT code). The gap with vibrations is from one snapshot, so its difference from the gap at rest is noisy. A gap is at Γ. It passes over one filled level for every 20 anions, and up to as many empty ones that are spread over fewer than ten atoms. The optical permittivity is from r²SCAN in VASP.", "check_against_measurements": {"summary": "This method failed its check, against internal photoemission from one group on 12 channels and photoemission from seven groups on silicon. Between channels, a change in the insulator's conduction edge over the channel's valence edge was 0.68 eV off (root mean square), where 0.5 was allowed and predicting no change gives 0.70. A change of insulator was 0.69 eV off for electrons, against 0.64, and 0.87 for holes, against 0.92. Without silica, both were about twice as far off as predicting no change. Against internal photoemission, the conduction edges of insulators other than silica lay 0.5 eV too low on silicon, on average, and 0.5 eV too high on germanium. Barriers for holes were 0.7 eV too high on average, and Al₂O₃'s and HfO₂'s on silicon 0.9 to 2.3 eV too high. Nine of the alloy channels weren't compared, SiGe among them. The channel's gap, which the barrier for electrons subtracts, is unchecked, as are the density, the permittivity and the bonds.", "properties": {}}, "caveats": ["By our own rule, a cell is partly crystallised if its cations' strongest Bragg peak is over half a perfect crystal's. Glassy ones have 0.15 to 0.4 of it, and some lie between.", "The hybrid's gaps of these glasses can miss those of real films by about 2 eV either way. Silica's is 9.9 eV against a measured 8.9 (Afanas'ev and Stesmans, 2000)."], "quench_ps": 13.8, "partly_crystallised": false, "density_g_cm3": 3.604, "optical_permittivity_zz": 3.451, "gap_ev": {"r2scan": 2.394, "hse06": 3.101, "dielectric_dependent_pbe0": 4.115, "dielectric_dependent_pbe0_with_vibrations": 3.845}, "cations": {"Mg": {"anions_around": 4.317, "median_bond_angstrom": 2.052}, "Ta": {"anions_around": 4.286, "median_bond_angstrom": 1.932}}, "largest_force_left_ev_angstrom": 0.041, "structure_from_learned_potential": {"lattice_angstrom": [[12.131, 0.0, 0.0], [0.0, 12.131, 0.0], [0.0, 0.0, 12.131]], "sites_fractional": [["Mg", 0.6719, 0.8633, 0.9512], ["Mg", 0.2949, 0.5694, 0.5908], ["N", 0.065, 0.4418, 0.8436], ["O", 0.5121, 0.9151, 0.9228], ["Mg", 0.8673, 0.9849, 0.9553], ["Mg", 0.4361, 0.5532, 0.8641], ["Mg", 0.4734, 0.7673, 0.9816], ["Mg", 0.5605, 0.0772, 0.9396], ["O", 0.9532, 0.7906, 0.2355], ["O", 0.1841, 0.9609, 0.8469], ["N", 0.8757, 0.0437, 0.1218], ["Mg", 0.9128, 0.8301, 0.5944], ["O", 0.3255, 0.5981, 0.7472], ["O", 0.2258, 0.192, 0.4279], ["O", 0.351, 0.5436, 0.2013], ["O", 0.3827, 0.8553, 0.7403], ["N", 0.135, 0.095, 0.1957], ["Mg", 0.5233, 0.4629, 0.6091], ["Mg", 0.1669, 0.769, 0.467], ["Ta", 0.6055, 0.3717, 0.8995], ["Mg", 0.2135, 0.5065, 0.8177], ["O", 0.4857, 0.2162, 0.3658], ["Mg", 0.1271, 0.8355, 0.9409], ["O", 0.5225, 0.1996, 0.6231], ["Mg", 0.9525, 0.4076, 0.2931], ["N", 0.3924, 0.465, 0.484], ["Ta", 0.4114, 0.8257, 0.5834], ["Mg", 0.8553, 0.2715, 0.5536], ["O", 0.1143, 0.5583, 0.6023], ["Mg", 0.195, 0.5165, 0.2435], ["Mg", 0.269, 0.747, 0.7881], ["N", 0.6195, 0.2162, 0.8621], ["O", 0.8463, 0.404, 0.173], ["Mg", 0.9949, 0.8986, 0.3672], ["Mg", 0.287, 0.5989, 0.0453], ["Mg", 0.9474, 0.1282, 0.713], ["Mg", 0.5471, 0.857, 0.7734], ["O", 0.1525, 0.9257, 0.4034], ["Mg", 0.2484, 0.0255, 0.4845], ["Mg", 0.5163, 0.4801, 0.1087], ["Ta", 0.7025, 0.6348, 0.9742], ["Mg", 0.7763, 0.4671, 0.7073], ["Mg", 0.2164, 0.1243, 0.8137], ["O", 0.2214, 0.0742, 0.6402], ["Mg", 0.0478, 0.4144, 0.6665], ["Mg", 0.8986, 0.229, 0.1367], ["Mg", 0.4846, 0.3833, 0.3692], ["O", 0.6607, 0.9435, 0.2422], ["O", 0.1302, 0.5928, 0.1017], ["N", 0.1482, 0.7942, 0.6463], ["Ta", 0.2406, 0.1393, 0.0893], ["O", 0.9746, 0.8563, 0.9973], ["N", 0.5647, 0.7858, 0.5971], ["Mg", 0.3295, 0.3421, 0.0101], ["O", 0.782, 0.9131, 0.5681], ["O", 0.5215, 0.6786, 0.3247], ["O", 0.9838, 0.7712, 0.4667], ["Mg", 0.4576, 0.9867, 0.1494], ["N", 0.8657, 0.6191, 0.9691], ["Mg", 0.7451, 0.9263, 0.3936], ["Mg", 0.6151, 0.205, 0.4768], ["Mg", 0.5157, 0.2497, 0.1625], ["Mg", 0.7973, 0.2264, 0.8839], ["Mg", 0.7947, 0.471, 0.4857], ["O", 0.5542, 0.1056, 0.1054], ["O", 0.9125, 0.5365, 0.3895], ["O", 0.3698, 0.0234, 0.2841], ["O", 0.3827, 0.118, 0.8064], ["O", 0.564, 0.3909, 0.2327], ["Mg", 0.7187, 0.355, 0.2607], ["O", 0.0722, 0.2061, 0.7729], ["Ta", 0.059, 0.2973, 0.9024], ["O", 0.3047, 0.4801, 0.9415], ["Mg", 0.0372, 0.5739, 0.9636], ["Mg", 0.8727, 0.7584, 0.0968], ["O", 0.4898, 0.3421, 0.018], ["N", 0.9245, 0.2874, 0.9812], ["N", 0.5136, 0.4217, 0.7819], ["Mg", 0.1238, 0.9493, 0.6956], ["O", 0.7615, 0.3889, 0.8447], ["Mg", 0.8313, 0.1685, 0.3448], ["O", 0.9665, 0.9723, 0.664], ["Mg", 0.6507, 0.1463, 0.7099], ["O", 0.7347, 0.7599, 0.3732], ["N", 0.1749, 0.6451, 0.3471], ["N", 0.6606, 0.4872, 0.0144], ["O", 0.8592, 0.0901, 0.8377], ["O", 0.2989, 0.77, 0.9516], ["O", 0.6385, 0.044, 0.4484], ["O", 0.9864, 0.1778, 0.55], ["Ta", 0.0637, 0.6787, 0.6968], ["O", 0.7915, 0.1488, 0.637], ["Mg", 0.1388, 0.2021, 0.5859], ["N", 0.3304, 0.7156, 0.5136], ["Mg", 0.6167, 0.6821, 0.4608], ["N", 0.1034, 0.6849, 0.8497], ["Mg", 0.2986, 0.8579, 0.0826], ["Mg", 0.1029, 0.7181, 0.2133], ["Mg", 0.6384, 0.7781, 0.242], ["O", 0.4591, 0.6161, 0.0295], ["N", 0.7477, 0.309, 0.4276], ["O", 0.1593, 0.8581, 0.1503], ["O", 0.1248, 0.4017, 0.3445], ["Mg", 0.884, 0.6968, 0.3621], ["O", 0.1829, 0.3508, 0.6106], ["O", 0.7993, 0.8656, 0.856], ["O", 0.8815, 0.0144, 0.3817], ["O", 0.4439, 0.8245, 0.1385], ["N", 0.1987, 0.237, 0.9658], ["Mg", 0.2189, 0.9626, 0.2637], ["Mg", 0.8835, 0.0449, 0.5382], ["O", 0.703, 0.0134, 0.9918], ["Mg", 0.9089, 0.7541, 0.8661], ["O", 0.8937, 0.4143, 0.6158], ["Mg", 0.6513, 0.6755, 0.6911], ["O", 0.7329, 0.1973, 0.208], ["Mg", 0.3598, 0.6148, 0.3809], ["Mg", 0.0995, 0.2142, 0.3238], ["Mg", 0.4458, 0.6744, 0.1878], ["N", 0.3218, 0.0169, 0.0412], ["N", 0.6962, 0.7483, 0.0844], ["N", 0.6747, 0.5464, 0.5884], ["Mg", 0.626, 0.9455, 0.5753], ["Mg", 0.3992, 0.0812, 0.6469], ["Mg", 0.4671, 0.2531, 0.7654], ["N", 0.6105, 0.7052, 0.8536], ["Mg", 0.3521, 0.9607, 0.8781], ["N", 0.4075, 0.9724, 0.5207], ["Mg", 0.0698, 0.55, 0.436], ["Mg", 0.2484, 0.3636, 0.467], ["Mg", 0.3399, 0.1799, 0.3139], ["O", 0.3394, 0.2446, 0.1619], ["Mg", 0.0197, 0.9549, 0.1325], ["Mg", 0.4906, 0.0384, 0.3911], ["O", 0.9103, 0.7124, 0.7042], ["Mg", 0.793, 0.9714, 0.7362], ["Mg", 0.8324, 0.4374, 0.0162], ["Ta", 0.7205, 0.0517, 0.1443], ["O", 0.9545, 0.2469, 0.286], ["O", 0.625, 0.9908, 0.7288]]}, "structure_after_r2scan": {"lattice_angstrom": [[11.991, 0.052, -0.071], [0.052, 12.12, 0.121], [-0.071, 0.121, 12.291]], "sites_fractional": [["Mg", 0.6715, 0.8657, 0.9574], ["Mg", 0.2978, 0.5709, 0.5919], ["N", 0.0664, 0.443, 0.8417], ["O", 0.5132, 0.9148, 0.9228], ["Mg", 0.8665, 0.9847, 0.9543], ["Mg", 0.442, 0.5599, 0.8631], ["Mg", 0.474, 0.7679, 0.9857], ["Mg", 0.557, 0.0785, 0.9456], ["O", 0.9523, 0.79, 0.2338], ["O", 0.1812, 0.9608, 0.8456], ["N", 0.8795, 0.0435, 0.1192], ["Mg", 0.9123, 0.8291, 0.5923], ["O", 0.3253, 0.6032, 0.7475], ["O", 0.2261, 0.1895, 0.4253], ["O", 0.3495, 0.5455, 0.2049], ["O", 0.3821, 0.8575, 0.7407], ["N", 0.1375, 0.0971, 0.1925], ["Mg", 0.5237, 0.4556, 0.6074], ["Mg", 0.1651, 0.7683, 0.4657], ["Ta", 0.6051, 0.3697, 0.8953], ["Mg", 0.2145, 0.5154, 0.8244], ["O", 0.4848, 0.2191, 0.3676], ["Mg", 0.1283, 0.8335, 0.9391], ["O", 0.5208, 0.2015, 0.6245], ["Mg", 0.9524, 0.4081, 0.2946], ["N", 0.3937, 0.4649, 0.4839], ["Ta", 0.4086, 0.8263, 0.5853], ["Mg", 0.8543, 0.2729, 0.5528], ["O", 0.1164, 0.5587, 0.6043], ["Mg", 0.1945, 0.5169, 0.2457], ["Mg", 0.2696, 0.7509, 0.7905], ["N", 0.6168, 0.2143, 0.8634], ["O", 0.8477, 0.409, 0.1733], ["Mg", 0.9927, 0.9009, 0.3651], ["Mg", 0.2893, 0.5988, 0.0504], ["Mg", 0.9422, 0.128, 0.7113], ["Mg", 0.5474, 0.8556, 0.7757], ["O", 0.152, 0.9274, 0.4018], ["Mg", 0.2467, 0.0255, 0.4846], ["Mg", 0.5225, 0.4777, 0.1031], ["Ta", 0.7014, 0.6338, 0.9722], ["Mg", 0.7811, 0.4675, 0.7055], ["Mg", 0.2118, 0.1243, 0.8092], ["O", 0.2175, 0.0733, 0.638], ["Mg", 0.0527, 0.4128, 0.6681], ["Mg", 0.9047, 0.224, 0.137], ["Mg", 0.4877, 0.3871, 0.3674], ["O", 0.6659, 0.941, 0.2413], ["O", 0.1292, 0.5942, 0.1022], ["N", 0.1478, 0.7953, 0.6454], ["Ta", 0.2448, 0.1401, 0.0881], ["O", 0.9767, 0.8547, 0.9972], ["N", 0.563, 0.7851, 0.5979], ["Mg", 0.3309, 0.3441, 0.0087], ["O", 0.779, 0.9115, 0.5677], ["O", 0.5232, 0.6759, 0.327], ["O", 0.983, 0.7735, 0.4657], ["Mg", 0.4615, 0.9857, 0.1542], ["N", 0.8665, 0.6186, 0.9671], ["Mg", 0.7429, 0.9247, 0.3956], ["Mg", 0.6169, 0.2054, 0.4805], ["Mg", 0.5185, 0.2508, 0.1623], ["Mg", 0.7975, 0.2254, 0.8866], ["Mg", 0.7928, 0.4717, 0.4844], ["O", 0.5561, 0.1061, 0.1083], ["O", 0.9127, 0.5358, 0.3904], ["O", 0.3717, 0.0261, 0.2828], ["O", 0.3785, 0.1183, 0.8035], ["O", 0.565, 0.3918, 0.2308], ["Mg", 0.7211, 0.3564, 0.2591], ["O", 0.0652, 0.2088, 0.7734], ["Ta", 0.0574, 0.2977, 0.9006], ["O", 0.308, 0.4857, 0.945], ["Mg", 0.0377, 0.5737, 0.9639], ["Mg", 0.8742, 0.7549, 0.0947], ["O", 0.4925, 0.3406, 0.0172], ["N", 0.9247, 0.288, 0.9831], ["N", 0.5082, 0.4211, 0.7811], ["Mg", 0.1216, 0.9492, 0.6951], ["O", 0.7603, 0.3861, 0.8389], ["Mg", 0.8312, 0.1715, 0.3473], ["O", 0.9613, 0.9708, 0.6674], ["Mg", 0.65, 0.1451, 0.7145], ["O", 0.735, 0.759, 0.376], ["N", 0.1734, 0.6436, 0.3493], ["N", 0.6624, 0.4846, 0.0073], ["O", 0.8534, 0.0892, 0.8346], ["O", 0.2996, 0.7746, 0.9534], ["O", 0.6381, 0.0448, 0.447], ["O", 0.9821, 0.1739, 0.5481], ["Ta", 0.0665, 0.6784, 0.6975], ["O", 0.785, 0.1505, 0.6321], ["Mg", 0.1354, 0.2005, 0.5768], ["N", 0.3311, 0.7175, 0.5122], ["Mg", 0.6159, 0.6826, 0.4637], ["N", 0.1054, 0.6846, 0.8499], ["Mg", 0.3001, 0.8606, 0.0835], ["Mg", 0.1041, 0.7182, 0.2147], ["Mg", 0.6411, 0.776, 0.2424], ["O", 0.4627, 0.6168, 0.0347], ["N", 0.7473, 0.3116, 0.4254], ["O", 0.1627, 0.858, 0.1553], ["O", 0.1264, 0.3993, 0.3432], ["Mg", 0.8857, 0.6969, 0.3624], ["O", 0.1824, 0.3458, 0.6055], ["O", 0.7957, 0.8629, 0.8598], ["O", 0.8782, 0.0154, 0.383], ["O", 0.4466, 0.8235, 0.141], ["N", 0.1991, 0.2385, 0.9641], ["Mg", 0.2206, 0.9632, 0.2652], ["Mg", 0.8768, 0.0444, 0.5384], ["O", 0.7031, 0.0141, 0.9961], ["Mg", 0.9095, 0.7525, 0.8648], ["O", 0.8969, 0.4129, 0.6147], ["Mg", 0.6413, 0.6685, 0.6916], ["O", 0.7349, 0.1974, 0.2074], ["Mg", 0.3579, 0.6163, 0.3823], ["Mg", 0.1026, 0.2153, 0.3177], ["Mg", 0.4499, 0.6709, 0.1899], ["N", 0.327, 0.0187, 0.04], ["N", 0.6947, 0.7447, 0.084], ["N", 0.6732, 0.5438, 0.5888], ["Mg", 0.622, 0.9464, 0.5749], ["Mg", 0.3989, 0.0804, 0.648], ["Mg", 0.4627, 0.2535, 0.7643], ["N", 0.6016, 0.6978, 0.8523], ["Mg", 0.3515, 0.9619, 0.8784], ["N", 0.4082, 0.9742, 0.5221], ["Mg", 0.0713, 0.5472, 0.4381], ["Mg", 0.2524, 0.362, 0.467], ["Mg", 0.3398, 0.1829, 0.3111], ["O", 0.3413, 0.2472, 0.1601], ["Mg", 0.0218, 0.9513, 0.1302], ["Mg", 0.4885, 0.0434, 0.3934], ["O", 0.9115, 0.7125, 0.7045], ["Mg", 0.7918, 0.9652, 0.7358], ["Mg", 0.834, 0.4373, 0.018], ["Ta", 0.7237, 0.052, 0.1461], ["O", 0.9547, 0.2468, 0.2857], ["O", 0.6224, 0.9892, 0.7262]]}, "run_times": ["r²SCAN and HSE06 on the channel's crystal in our DFT code (8 atoms): 279 s on 16 vCPUs (AMD EPYC).", "melt, quench and vibrations of the glass with PET-MAD, 6 runs (140 atoms): 1,659 to 4,506 s each on 4 vCPUs (AMD EPYC, Intel Xeon).", "r²SCAN relaxation of the glass in our DFT code, 6 runs (140 atoms): 149 to 463 s each on 16 vCPUs (AMD EPYC, Intel Xeon).", "levels of the glass in our DFT code, once with HSE06 and twice with dielectric-dependent PBE0, 6 runs (140 atoms): 396 to 1,969 s each on 16 vCPUs (AMD EPYC, Intel Xeon).", "melt and quench of the insulator on the channel with PET-MAD, 10 runs (280 atoms): 936 to 1,945 s each on 16 vCPUs (AMD EPYC, Intel Xeon).", "r²SCAN relaxation of the stack in our DFT code, 10 runs (280 atoms): 390 to 1,287 s each on 16 vCPUs (AMD EPYC, Intel Xeon)."]}